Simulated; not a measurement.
{"material": "amorphous Hf₀.₆Ti₀.₄O₁.₄₅N₀.₃₆ on monolayer MoS₂", "family": "amorphous insulators on monolayer channels", "design": {"channel": "MoS2", "host": "Hf", "guest": "Ti", "share": 0.4, "nitrogen": 0.2}, "what": "one periodic stack of amorphous Hf₀.₆Ti₀.₄O₁.₄₅N₀.₃₆ and monolayer MoS₂, with two interfaces", "formula": "Hf24Mo12Ti16H8N16O60S24", "method": "A stack is periodic, with one perfect trigonal prismatic sheet of 12 formula units between the two faces of a film of the insulator. The film was melted and quenched alone by the learned potential PET-MAD, with every mass set to 25 u, and four hydrogens on each face, which extra anions balance (two H₂O in an oxide). Restraints kept it within 21 Å, the anions apart, and each hydrogen on an anion near its face. That potential, with D3's dispersion, laid the sheet on the film and set the stack's height. Then r²SCAN+rVV10 relaxed its atoms for up to about eight steps at Γ, and r²SCAN at one other k-point lined up the sheet and the film's middle by the potentials at their atoms. The insulator's edges are medians over 6 cells of the glass alone, which PET-MAD quenched and r²SCAN relaxed. They are from PBE0 with 1/ε∞ of exact exchange, in one snapshot of PET-MAD's zero-point and 300 K vibrations. The sheet is cut from the 2H crystal, as r²SCAN+rVV10 relaxes that. Its edges are the free sheet's in HSE06, each moved as spin–orbit coupling moves r²SCAN's. The code is our DFT code, but for the crystal, the spin–orbit shifts and the glass's ε∞, which are VASP's.", "check_against_measurements": {"summary": "This method failed its check, against 20 barriers for holes by photoemission on MoS₂ and WS₂ of one or more layers. A change of insulator was 1.31 eV off (root mean square), where 0.5 was allowed and predicting no change gives 1.28. The values were 1.0 eV off, and the worst, one each of TiO₂ and ZnO, 2.5 eV. Three changes of channel on silica were 0.95 eV off, against 0.57. Six conduction edges by internal photoemission were from 0.4 eV too low to 1.4 eV too high. These figures are from before hydrogen was tethered to the anions in the melt. The channel's gap, which the barrier for electrons subtracts, is unchecked, as are the density, the permittivity and the bonds.", "properties": {}}, "caveats": ["The barriers rest on the dipoles of the film's faces, which the potential and the assumed amount of hydrogen set, and the standard errors leave that out. The potential feels no long-range field, and nothing keeps a film unpolarised. So a stack's barriers are for the film's middle, between faces whose own can differ by 2 eV. An insulator that is grown on a sheet may meet it quite differently, and its screening of the sheet's gap isn't included.", "A stack has a gap if r²SCAN gives it over 0.3 eV at its one k-point. The others are averaged in, and the mean is unsound if they are the majority.", "By our own rule, a cell is partly crystallised if its cations' strongest Bragg peak is over half a perfect crystal's. Glassy ones have 0.15 to 0.4 of it, and some lie between.", "The hybrid's gaps of these glasses can miss those of real films by about 2 eV either way. Silica's is 9.9 eV against a measured 8.9 (Afanas'ev and Stesmans, 2000).", "The quick quench leaves defects in some films, such as molecules of water, or silicon with under four anions."], "against_photoemission": "This very pair wasn't compared. In the check's Hf₀.₆₄Al₀.₃₆O₁.₈₂ on multilayer MoS₂, the barrier for holes is 0.34 eV below one group's measured value. In the check's HfO₂ on multilayer MoS₂, the barrier for holes is 0.19 eV above the median of 2 series of measurements (whose values span 0.2 eV). Nitrogen moves the valence edge, and this design may miss by another amount.", "this_stack": {"electron_barrier_ev": 1.173, "hole_barrier_ev": 0.766, "r2scan_gap_at_one_k_point_ev": 2.062}, "mean_of_all_stacks": {"electron_barrier_ev": 1.142, "hole_barrier_ev": 0.796, "percent_with_a_gap": 100.0}, "partly_crystallised": false, "strongest_bragg_peak_of_the_cations": 0.203, "closest_pair_across_without_hydrogen": {"atoms": "S–O", "angstrom": 3.13}, "hydrogens_on_no_anion": 0, "oxygens_with_two_or_more_hydrogens": 0, "quench_ps": 14.1, "structure_from_learned_potential": {"lattice_angstrom": [[11.0, 0.0, 0.0], [-5.5, 9.526, 0.0], [0.0, 0.0, 26.882]], "sites_fractional": [["Mo", 0.1696, 0.669, 0.065], ["S", 0.8351, 0.3353, 0.0069], ["S", 0.8339, 0.3339, 0.1223], ["Mo", 0.3356, 0.0022, 0.065], ["S", 0.0021, 0.6691, 0.0074], ["S", 0.0021, 0.6697, 0.1222], ["Mo", 0.1686, 0.1695, 0.0651], ["S", 0.8346, 0.8357, 0.0074], ["S", 0.8355, 0.8366, 0.1232], ["Mo", 0.3359, 0.5026, 0.0652], ["S", 0.0019, 0.1684, 0.0072], ["S", 0.0016, 0.1691, 0.1227], ["Mo", 0.5019, 0.8353, 0.0652], ["S", 0.1694, 0.5023, 0.0071], ["S", 0.1691, 0.5022, 0.1227], ["Mo", 0.5011, 0.335, 0.0653], ["S", 0.169, 0.003, 0.0073], ["S", 0.1692, 0.0033, 0.1224], ["Mo", 0.6684, 0.6702, 0.0656], ["S", 0.3353, 0.3359, 0.0074], ["S", 0.3349, 0.3362, 0.123], ["Mo", 0.8352, 0.0021, 0.0651], ["S", 0.5022, 0.6691, 0.0075], ["S", 0.5016, 0.6693, 0.1232], ["Mo", 0.6677, 0.1679, 0.0646], ["S", 0.3359, 0.836, 0.0074], ["S", 0.3355, 0.8358, 0.1228], ["Mo", 0.8349, 0.5015, 0.0649], ["S", 0.501, 0.1687, 0.0071], ["S", 0.5021, 0.1686, 0.1228], ["Mo", 0.0015, 0.8365, 0.0649], ["S", 0.6683, 0.5036, 0.0083], ["S", 0.6687, 0.5026, 0.1229], ["Mo", 0.0019, 0.3351, 0.0649], ["S", 0.6684, 0.0012, 0.0071], ["S", 0.6686, 0.0025, 0.1228], ["O", 0.7738, 0.5665, 0.5243], ["Ti", 0.9239, 0.7998, 0.2725], ["O", 0.5418, 0.9431, 0.7147], ["N", 0.6508, 0.6339, 0.3533], ["O", 0.3141, 0.7603, 0.4794], ["Hf", 0.3365, 0.0742, 0.3559], ["Ti", 0.9211, 0.297, 0.3756], ["Hf", 0.3091, 0.2183, 0.4557], ["O", 0.9705, 0.4361, 0.5351], ["Ti", 0.1553, 0.8977, 0.5181], ["N", 0.2812, 0.1917, 0.3081], ["Hf", 0.2448, 0.7995, 0.6478], ["N", 0.4598, 0.1852, 0.4154], ["O", 0.0438, 0.2264, 0.3604], ["O", 0.8246, 0.4986, 0.6179], ["Hf", 0.5982, 0.7283, 0.601], ["O", 0.4264, 0.672, 0.5525], ["N", 0.0068, 0.0383, 0.7311], ["Hf", 0.638, 0.5994, 0.7231], ["N", 0.9193, 0.1425, 0.5463], ["O", 0.1196, 0.6009, 0.61], ["O", 0.7374, 0.2063, 0.3744], ["N", 0.7047, 0.8764, 0.5303], ["Hf", 0.0933, 0.1568, 0.5852], ["O", 0.9702, 0.6167, 0.4003], ["O", 0.4568, 0.5648, 0.7596], ["O", 0.0363, 0.9694, 0.5385], ["N", 0.0615, 0.7034, 0.4914], ["O", 0.2128, 0.488, 0.5042], ["O", 0.9378, 0.3917, 0.694], ["O", 0.4756, 0.0426, 0.3228], ["O", 0.9825, 0.486, 0.2198], ["Ti", 0.412, 0.052, 0.5737], ["Hf", 0.0365, 0.2546, 0.7017], ["O", 0.1736, 0.1019, 0.402], ["N", 0.6848, 0.9384, 0.6265], ["O", 0.9572, 0.3888, 0.4385], ["Hf", 0.9375, 0.3983, 0.6137], ["Ti", 0.6928, 0.802, 0.3208], ["Hf", 0.1738, 0.6388, 0.5368], ["O", 0.5194, 0.2612, 0.5831], ["Ti", 0.6468, 0.0895, 0.6692], ["O", 0.8923, 0.8736, 0.4464], ["O", 0.0617, 0.8113, 0.6508], ["O", 0.391, 0.836, 0.7858], ["N", 0.3368, 0.0723, 0.5027], ["O", 0.789, 0.3471, 0.8036], ["Ti", 0.8845, 0.6643, 0.6463], ["O", 0.355, 0.381, 0.3997], ["O", 0.995, 0.0233, 0.64], ["O", 0.2544, 0.6117, 0.3845], ["O", 0.3273, 0.1524, 0.739], ["O", 0.5009, 0.415, 0.6915], ["O", 0.5379, 0.5117, 0.583], ["O", 0.3899, 0.3244, 0.821], ["Ti", 0.8353, 0.6514, 0.3616], ["O", 0.1785, 0.2465, 0.5039], ["Hf", 0.3357, 0.3462, 0.7536], ["Hf", 0.5659, 0.3264, 0.8317], ["O", 0.5499, 0.0221, 0.5356], ["N", 0.7699, 0.9753, 0.354], ["O", 0.5309, 0.6911, 0.4471], ["N", 0.9233, 0.8445, 0.3408], ["Ti", 0.6096, 0.4162, 0.5346], ["Ti", 0.8849, 0.9693, 0.5002], ["N", 0.2436, 0.8573, 0.568], ["N", 0.2963, 0.469, 0.3006], ["Hf", 0.7763, 0.3907, 0.7321], ["O", 0.2693, 0.1088, 0.6156], ["Ti", 0.0085, 0.5558, 0.2818], ["Ti", 0.5242, 0.1311, 0.4677], ["Hf", 0.5183, 0.825, 0.4896], ["O", 0.2592, 0.919, 0.7083], ["Ti", 0.2386, 0.3111, 0.3428], ["Hf", 0.9537, 0.0095, 0.3883], ["N", 0.8805, 0.6183, 0.2955], ["N", 0.6114, 0.2088, 0.7082], ["O", 0.0447, 0.2947, 0.6269], ["O", 0.8301, 0.5968, 0.7094], ["Hf", 0.551, 0.5405, 0.4172], ["Ti", 0.3209, 0.6454, 0.3225], ["O", 0.5088, 0.7957, 0.3255], ["O", 0.6543, 0.4672, 0.7739], ["O", 0.2268, 0.2568, 0.6786], ["O", 0.9229, 0.1195, 0.4497], ["Hf", 0.8189, 0.9366, 0.6863], ["O", 0.1571, 0.3486, 0.7586], ["Ti", 0.3621, 0.4706, 0.5319], ["O", 0.8196, 0.1168, 0.7017], ["O", 0.5086, 0.6669, 0.6661], ["Hf", 0.6001, 0.0012, 0.3635], ["O", 0.2354, 0.885, 0.3856], ["Hf", 0.4103, 0.3249, 0.6288], ["O", 0.2776, 0.3559, 0.5859], ["Ti", 0.7253, 0.0474, 0.5697], ["O", 0.6689, 0.3087, 0.4922], ["O", 0.7259, 0.5282, 0.4251], ["O", 0.7657, 0.7366, 0.6442], ["O", 0.7651, 0.8054, 0.2582], ["O", 0.6323, 0.3794, 0.8985], ["N", 0.4687, 0.4162, 0.4909], ["O", 0.2798, 0.6801, 0.6925], ["Hf", 0.4474, 0.7337, 0.7301], ["Hf", 0.0217, 0.2999, 0.4929], ["Hf", 0.1737, 0.7144, 0.4199], ["O", 0.4989, 0.1287, 0.8161], ["O", 0.7483, 0.2052, 0.6102], ["O", 0.553, 0.9821, 0.4377], ["Hf", 0.4401, 0.0445, 0.7505], ["O", 0.0876, 0.8929, 0.238], ["Hf", 0.8681, 0.5149, 0.4689], ["O", 0.9669, 0.415, 0.3254], ["O", 0.1979, 0.6807, 0.2903], ["O", 0.6955, 0.8003, 0.7383], ["Hf", 0.1672, 0.037, 0.6881], ["O", 0.447, 0.985, 0.6318], ["H", 0.9864, 0.539, 0.1906], ["H", 0.3005, 0.1989, 0.271], ["H", 0.1225, 0.933, 0.2056], ["H", 0.3168, 0.4601, 0.2642], ["H", 0.0014, 0.0321, 0.7689], ["H", 0.3264, 0.7967, 0.8129], ["H", 0.6429, 0.4274, 0.9293], ["H", 0.8137, 0.2806, 0.816]]}, "structure_after_r2scan": {"lattice_angstrom": [[11.0, 0.0, 0.0], [-5.5, 9.526, 0.0], [0.0, 0.0, 26.882]], "sites_fractional": [["Mo", 0.15, 0.6791, 0.0627], ["S", 0.8163, 0.3458, 0.0042], ["S", 0.8152, 0.3444, 0.1202], ["Mo", 0.3165, 0.0124, 0.0626], ["S", 0.983, 0.6793, 0.0047], ["S", 0.9827, 0.679, 0.1206], ["Mo", 0.1496, 0.1798, 0.0626], ["S", 0.8163, 0.8461, 0.0047], ["S", 0.8165, 0.8466, 0.1211], ["Mo", 0.3167, 0.5128, 0.0625], ["S", 0.9829, 0.1794, 0.0045], ["S", 0.983, 0.1798, 0.1208], ["Mo", 0.4829, 0.8459, 0.0627], ["S", 0.15, 0.5128, 0.0044], ["S", 0.1505, 0.5124, 0.1205], ["Mo", 0.4826, 0.3453, 0.0626], ["S", 0.1493, 0.0125, 0.0046], ["S", 0.15, 0.0133, 0.1204], ["Mo", 0.65, 0.68, 0.063], ["S", 0.3164, 0.3459, 0.0044], ["S", 0.3164, 0.3461, 0.1207], ["Mo", 0.8165, 0.0128, 0.0627], ["S", 0.4835, 0.6797, 0.0046], ["S", 0.4829, 0.6794, 0.1209], ["Mo", 0.6492, 0.179, 0.0622], ["S", 0.3163, 0.8457, 0.0046], ["S", 0.3163, 0.8459, 0.1209], ["Mo", 0.8162, 0.512, 0.0625], ["S", 0.4824, 0.1789, 0.0042], ["S", 0.483, 0.1789, 0.1206], ["Mo", 0.9825, 0.8459, 0.0628], ["S", 0.6496, 0.5133, 0.0052], ["S", 0.6496, 0.5123, 0.1208], ["Mo", 0.983, 0.3461, 0.0625], ["S", 0.6496, 0.0121, 0.0044], ["S", 0.6496, 0.0129, 0.1206], ["O", 0.7842, 0.5501, 0.5334], ["Ti", 0.9332, 0.7997, 0.2744], ["O", 0.5469, 0.9422, 0.7143], ["N", 0.6588, 0.6285, 0.3541], ["O", 0.3156, 0.7549, 0.4803], ["Hf", 0.3379, 0.066, 0.3568], ["Ti", 0.9254, 0.2964, 0.3755], ["Hf", 0.3133, 0.2162, 0.456], ["O", 0.9733, 0.4282, 0.5376], ["Ti", 0.1599, 0.8927, 0.5179], ["N", 0.2845, 0.1864, 0.3094], ["Hf", 0.2502, 0.7981, 0.6487], ["N", 0.4643, 0.1825, 0.4153], ["O", 0.0475, 0.2248, 0.3625], ["O", 0.8187, 0.4748, 0.6355], ["Hf", 0.601, 0.7224, 0.6014], ["O", 0.428, 0.6671, 0.5533], ["N", 0.0135, 0.0363, 0.7323], ["Hf", 0.6438, 0.6037, 0.7214], ["N", 0.9245, 0.1346, 0.5477], ["O", 0.1165, 0.5979, 0.6116], ["O", 0.7417, 0.2006, 0.3726], ["N", 0.7073, 0.8704, 0.5306], ["Hf", 0.098, 0.1502, 0.5864], ["O", 0.9721, 0.6066, 0.4019], ["O", 0.4641, 0.5645, 0.7595], ["O", 0.0418, 0.9639, 0.5396], ["N", 0.0633, 0.6958, 0.493], ["O", 0.2143, 0.4827, 0.5049], ["O", 0.9508, 0.3868, 0.6966], ["O", 0.4737, 0.0306, 0.3243], ["O", 0.9823, 0.4913, 0.2171], ["Ti", 0.4173, 0.0469, 0.5738], ["Hf", 0.0465, 0.2538, 0.7039], ["O", 0.1789, 0.1015, 0.4018], ["N", 0.6893, 0.9327, 0.627], ["O", 0.9561, 0.3802, 0.44], ["Hf", 0.9438, 0.3914, 0.6161], ["Ti", 0.6966, 0.7954, 0.3213], ["Hf", 0.1762, 0.6325, 0.5385], ["O", 0.5247, 0.2565, 0.5836], ["Ti", 0.6553, 0.0888, 0.6699], ["O", 0.9035, 0.8697, 0.4475], ["O", 0.0668, 0.81, 0.6518], ["O", 0.398, 0.8361, 0.7866], ["N", 0.3418, 0.0693, 0.503], ["O", 0.7982, 0.3518, 0.7963], ["Ti", 0.8913, 0.6615, 0.6481], ["O", 0.3596, 0.3793, 0.4003], ["O", 0.0024, 0.0185, 0.6413], ["O", 0.2609, 0.6089, 0.3845], ["O", 0.3356, 0.1503, 0.7399], ["O", 0.5104, 0.4159, 0.6907], ["O", 0.5405, 0.506, 0.5833], ["O", 0.408, 0.3261, 0.8214], ["Ti", 0.8455, 0.6533, 0.3649], ["O", 0.1837, 0.2426, 0.5043], ["Hf", 0.3486, 0.3458, 0.7548], ["Hf", 0.5863, 0.3298, 0.8286], ["O", 0.5538, 0.0158, 0.536], ["N", 0.7734, 0.9669, 0.3559], ["O", 0.5372, 0.6937, 0.4455], ["N", 0.9344, 0.8431, 0.3424], ["Ti", 0.6112, 0.4074, 0.5355], ["Ti", 0.8888, 0.9624, 0.5014], ["N", 0.2469, 0.8525, 0.5682], ["N", 0.3, 0.4644, 0.302], ["Hf", 0.7838, 0.3997, 0.7241], ["O", 0.275, 0.104, 0.6169], ["Ti", 0.0135, 0.5534, 0.281], ["Ti", 0.5266, 0.1249, 0.4672], ["Hf", 0.5202, 0.8211, 0.4904], ["O", 0.266, 0.9164, 0.709], ["Ti", 0.2421, 0.3063, 0.3442], ["Hf", 0.9578, 0.0062, 0.3902], ["N", 0.8917, 0.6195, 0.2978], ["N", 0.6177, 0.2081, 0.7067], ["O", 0.0498, 0.2892, 0.6283], ["O", 0.8473, 0.6186, 0.7131], ["Hf", 0.5557, 0.5401, 0.4186], ["Ti", 0.3261, 0.6435, 0.3226], ["O", 0.5149, 0.7909, 0.3247], ["O", 0.6597, 0.467, 0.7703], ["O", 0.2354, 0.2553, 0.6797], ["O", 0.9257, 0.1115, 0.4517], ["Hf", 0.8264, 0.9357, 0.6869], ["O", 0.1683, 0.3437, 0.7609], ["Ti", 0.3636, 0.4646, 0.5331], ["O", 0.8267, 0.1137, 0.7018], ["O", 0.5146, 0.6641, 0.6669], ["Hf", 0.605, 0.996, 0.3641], ["O", 0.236, 0.8804, 0.3902], ["Hf", 0.4155, 0.3207, 0.6295], ["O", 0.2809, 0.3495, 0.5872], ["Ti", 0.7296, 0.0405, 0.5704], ["O", 0.6697, 0.3027, 0.4918], ["O", 0.7348, 0.5394, 0.4313], ["O", 0.7677, 0.7282, 0.6443], ["O", 0.7721, 0.7994, 0.259], ["O", 0.6569, 0.3882, 0.8956], ["N", 0.4721, 0.415, 0.4916], ["O", 0.2882, 0.6792, 0.6923], ["Hf", 0.4544, 0.7344, 0.7313], ["Hf", 0.0236, 0.2925, 0.4944], ["Hf", 0.1757, 0.7064, 0.4213], ["O", 0.5144, 0.1302, 0.8155], ["O", 0.7546, 0.1999, 0.6099], ["O", 0.5574, 0.9773, 0.4378], ["Hf", 0.4487, 0.044, 0.7507], ["O", 0.0937, 0.8854, 0.2372], ["Hf", 0.8709, 0.5079, 0.4715], ["O", 0.9747, 0.412, 0.324], ["O", 0.2032, 0.6783, 0.29], ["O", 0.6979, 0.8026, 0.7383], ["Hf", 0.1741, 0.0339, 0.6894], ["O", 0.4503, 0.9784, 0.6314], ["H", 0.9409, 0.5271, 0.194], ["H", 0.317, 0.2048, 0.2733], ["H", 0.1289, 0.9412, 0.2076], ["H", 0.3207, 0.4549, 0.2656], ["H", 0.0078, 0.0291, 0.7701], ["H", 0.3477, 0.8052, 0.8175], ["H", 0.6505, 0.4417, 0.9227], ["H", 0.8223, 0.2825, 0.8059]]}, "definitions": "The barrier for holes is the channel's valence edge less the insulator's, and that for electrons is the insulator's conduction edge less the channel's. By our own rule, the glass's valence edge passes over one filled level for every 20 anions, which in oxides usually puts it 0.2 to 0.7 eV under the highest, and with nitrogen can put it further. Its conduction edge passes over up to as many empty levels that are spread over fewer than ten atoms.", "run_times": ["r²SCAN and HSE06 on the channel in our DFT code, 2 runs (3 to 12 atoms): 8 to 30 s each on 16 vCPUs (AMD EPYC, Intel Xeon).", "melt, quench and vibrations of the glass with PET-MAD, 6 runs (104 atoms): 2,170 to 2,314 s each on 4 vCPUs (AMD EPYC).", "r²SCAN relaxation of the glass in our DFT code, 6 runs (104 atoms): 270 to 651 s each on 16 vCPUs (AMD EPYC, Intel Xeon).", "levels of the glass in our DFT code, once with HSE06 and twice with dielectric-dependent PBE0, 6 runs (104 atoms): 491 to 787 s each on 16 vCPUs (AMD EPYC).", "melt and quench of the film with PET-MAD, 16 runs (124 atoms): 1,857 to 2,975 s each on 4 vCPUs (AMD EPYC).", "relaxation of the sheet on the film with PET-MAD and D3, 16 runs (160 atoms): 439 to 855 s each on 4 vCPUs (AMD EPYC).", "r²SCAN+rVV10 relaxation of the stack in our DFT code, 16 runs (160 atoms): 104 to 198 s each on 16 vCPUs (AMD EPYC, Intel Xeon)."]}